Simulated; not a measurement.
{"formula": "Ba2Sr2Bi2Se", "space_group": "I4/mmm", "property": "phonon spectrum", "method": {"name": "harmonic phonons by finite displacements in r²SCAN+rVV10", "program": "Our DFT code for the forces and phonopy 4.13 for the interpolation, with our own scripts for the force constants and sums", "known_error": "In our tests of r²SCAN, 11 of 136 crystals with a measured structure had an imaginary mode, and in 7 crystals whose lowest mode was at 20i to 73i cm⁻¹, VASP's lay within 9 cm⁻¹ of it."}, "notes": ["The force constants are from frozen waves at 4 distinct wavevectors, on a superlattice that is at least 11 Å across.", "The LO–TO splitting is from Born charges and ε∞ found by perturbation theory in our DFT code with r²SCAN.", "The optical frequencies at Γ are without the shift of the longitudinal modes.", "The zone's boundary is listed only where a wave doubles the cell.", "The dispersion's lines are in the reciprocal axes of the conventional cell, and run from Γ up to the wave that doubles the primitive cell. A point with * is interpolated, which is least sure for the lowest branches, and can make a real mode imaginary. At ζ = 0 the longitudinal modes have their shift for that direction.", "A negative frequency is an imaginary one.", "Wavevectors q are in the reciprocal axes of the conventional cell.", "The vibrations are calculated without spin–orbit coupling, which can shift them with such heavy atoms.", "The remaining notes are on the crystal's structure and ground state.", "The ground state's two gaps alone don't show whether spin–orbit coupling has inverted the bands.", "Without spin–orbit coupling, the gap in r²SCAN+rVV10 of a compound of Pb, Bi or Po can be far wider than the real one, as it is in PbTe and Bi₂Te₃.", "With spin–orbit coupling a gap in r²SCAN+rVV10 is usually too narrow, unless the bands are inverted, so it needn't be nearer the real one than the gap without."], "caution": "Some of these results are doubtful; see the notes after them.", "values": {"has_imaginary_modes": true, "most_imaginary_frequency_cm-1": -44, "most_imaginary_at": "q = (1/2, 1/2, 0)", "highest_frequency_cm-1": 266, "optical_frequencies_at_gamma_cm-1": [10, 10, 36, 36, 46, 47, 47, 54, 54, 73, 77, 79, 79, 92, 100, 119, 261, 261], "highest_longitudinal_frequency_at_gamma_cm-1": 266, "frequencies_at_zone_boundary_cm-1": {"q = (1/2, 1/2, 0)": [-44, -32, -12, 17, 37, 45, 47, 50, 50, 60, 61, 62, 68, 80, 99, 107, 119, 187, 200, 200, 226], "q = (1/2, 0, 1/2)": [13, 29, 33, 34, 36, 38, 45, 47, 53, 55, 57, 60, 74, 78, 83, 85, 104, 121, 202, 208, 261], "q = (0, 0, 1)": [15, 15, 16, 16, 37, 37, 42, 42, 46, 54, 54, 58, 58, 62, 80, 80, 106, 118, 127, 261, 261]}, "dispersion_cm-1": {"(ζ, 0, 0)": {"ζ = 0": [0, 0, 0, 10, 33, 36, 36, 46, 47, 47, 54, 73, 73, 77, 79, 92, 94, 100, 119, 261, 266], "ζ = 1/4*": [17, 21, 26, 27, 35, 37, 42, 43, 44, 54, 56, 70, 77, 78, 86, 89, 99, 120, 132, 252, 261], "ζ = 1/2*": [10, 29, 34, 36, 38, 40, 41, 45, 51, 54, 60, 62, 74, 79, 80, 86, 104, 121, 202, 208, 261], "ζ = 3/4*": [-14, 22, 28, 37, 38, 39, 40, 47, 50, 55, 56, 60, 68, 71, 78, 94, 111, 123, 131, 250, 261], "ζ = 1": [15, 15, 16, 16, 37, 37, 42, 42, 46, 54, 54, 58, 58, 62, 80, 80, 106, 118, 127, 261, 261]}, "(ζ, ζ, 0)": {"ζ = 0": [0, 0, 0, 10, 33, 36, 36, 46, 47, 47, 54, 73, 73, 77, 79, 92, 94, 100, 119, 261, 266], "ζ = 1/8*": [13, 16, 24, 26, 30, 37, 42, 42, 43, 49, 57, 71, 77, 84, 90, 91, 95, 107, 120, 256, 264], "ζ = 1/4*": [-12, 21, 23, 29, 30, 35, 41, 42, 46, 55, 64, 68, 74, 85, 95, 98, 120, 123, 138, 243, 255], "ζ = 3/8*": [-37, -24, 13, 19, 37, 41, 44, 48, 49, 59, 64, 67, 67, 81, 99, 103, 119, 159, 177, 222, 241], "ζ = 1/2": [-44, -32, -12, 17, 37, 45, 47, 50, 50, 60, 61, 62, 68, 80, 99, 107, 119, 187, 200, 200, 226]}, "(0, 0, ζ)": {"ζ = 0": [0, 0, 0, 10, 10, 36, 36, 46, 47, 47, 54, 54, 73, 79, 79, 90, 100, 102, 134, 261, 261], "ζ = 1/4*": [6, 6, 11, 11, 16, 36, 36, 46, 46, 46, 54, 54, 71, 79, 79, 87, 102, 104, 133, 261, 261], "ζ = 1/2*": [12, 12, 12, 12, 32, 36, 36, 45, 45, 46, 54, 54, 65, 79, 79, 80, 104, 110, 131, 261, 261], "ζ = 3/4*": [14, 14, 15, 15, 36, 36, 43, 43, 46, 47, 54, 54, 60, 71, 80, 80, 106, 115, 129, 261, 261], "ζ = 1": [15, 15, 16, 16, 37, 37, 42, 42, 46, 54, 54, 58, 58, 62, 80, 80, 106, 118, 127, 261, 261]}}, "density_of_states": {"bin_width_cm-1": 20, "percent_of_modes": [4, 17, 26, 11, 11, 7, 5, 1, 1, 2, 1, 2, 4, 2], "percent_imaginary": 5.4}, "mean_frequency_cm-1": null, "zero_point_energy_meV_per_atom": null, "vibrational_entropy_J_per_K_mol_atoms": null, "isochoric_heat_capacity_J_per_K_mol_atoms": null}, "structure": {"cell": {"a": 5.645, "c": 18.354}, "sites": [["Ba", "4e", 0, 0, 0.178], ["Sr", "4c", 0, 0.5, 0], ["Bi", "4e", 0, 0, 0.3706], ["Se", "2a", 0, 0, 0]], "relaxed_in": "r²SCAN+rVV10", "starting_structure": "a calculated one from the Alexandria database"}, "ground_state": {"method": "r²SCAN+rVV10", "program": "our DFT code", "energy_above_hull_meV_per_atom": 89, "magnetic_order": "none"}, "notes_on_the_results": {"notes": ["There are imaginary modes at 1 of the 4 wavevectors that were calculated. The lowest calculated mode is 44i cm⁻¹ at q = (1/2, 1/2, 0). It has 100% of its kinetic energy on Sr, and moves the atoms mostly perpendicular to c. Sr moves furthest. So the crystal would distort at 0 K, unless zero-point motion prevents it. Heat can make such a structure stable, which harmonic phonons can't show.", "The sums over the modes don't count as values, since they need every mode to be real. With every imaginary mode, which is 5.4% of all, taken as a real one of the same size, the sums over the zone give a mean frequency of 81 cm⁻¹, a zero-point energy of 15.1 meV per atom, and at 298 K an entropy of 55.6 and a heat capacity of 24.4 J/(K·mol of atoms)."]}, "run_times": {"this_property": ["Our DFT code, r²SCAN+rVV10 single point (7 atoms, 256 k-points): 25 s on 4 vCPUs (Intel Xeon).", "Our DFT code, r²SCAN+rVV10 single point, 24 runs: from 25 s (7 atoms, 256 k-points) to 77 s (14 atoms, 128 k-points) on 16 vCPUs, summing to 19 min.", "Our DFT code, r²SCAN DFPT permittivity and Born charges with their ground state (7 atoms, 72 k-points, further k-points of its own for the field's response): 41 s on 16 vCPUs (Intel Xeon).", "phonopy, phonon spectrum and thermal properties from given force constants (7 atoms): 2 s on 4 vCPUs (Intel Xeon).", "phonopy, phonon density of states from given force constants (7 atoms): 1 s on 4 vCPUs (Intel Xeon).", "phonopy, phonon dispersion from given force constants (7 atoms): 1 s on 4 vCPUs (Intel Xeon).", "Together these used 5.3 vCPU-hours."]}}